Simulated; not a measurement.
{"formula": "Mg4Ag5Ga2", "space_group": "C2/m", "property": "Bader charges", "method": {"name": "r²SCAN, with Bader's analysis of the density", "program": "our DFT code", "known_error": "In our tests on over 100 crystals, our DFT code's and VASP's mean charges of an element differed by 0.01 e in the median, and by about 0.3 e at most, in perchlorates, where our DFT code's match a calculation with all the electrons."}, "notes": ["Sites are numbered by element in the order of the structure's list, and are given only where an element's atoms differ by 0.05 e or more.", "A Bader charge is not an oxidation state: in a salt it's usually smaller, and in an alloy it also counts how the atoms share the space.", "Our own script averages the atoms' charges, and gives any maximum of the density on a bond between two like atoms of a non-metal or metalloid to those atoms.", "Electrons between the atoms, as in an electride, count as an atom's unless the density has a maximum there."], "values": {"mean_charges_e": {"Mg": 1.55, "Ag": -0.99, "Ga": -0.61}, "charges_of_unlike_sites_e": {"Ag1": -1.14, "Ag2": -1.03, "Ag3": -0.88}, "mean_basin_volumes_Å3": {"Mg": 6.4, "Ag": 25.0, "Ga": 22.6}}, "structure": {"cell": {"a": 10.101, "b": 4.674, "c": 8.309, "beta": 91.05}, "sites": [["Mg", "4i", 0.1651, 0, 0.2746], ["Mg", "4i", 0.4585, 0, 0.185], ["Ag", "2a", 0, 0, 0], ["Ag", "4i", 0.2774, 0, 0.9118], ["Ag", "4i", 0.3613, 0, 0.5253], ["Ga", "4i", 0.1141, 0, 0.6429]], "relaxed_in": "r²SCAN", "starting_structure": "a calculated one from the Alexandria database"}, "ground_state": {"method": "r²SCAN", "program": "our DFT code", "energy_above_hull_meV_per_atom": 46, "magnetic_order": "none"}, "run_times": {"this_property": ["Our DFT code, r²SCAN single point with Bader charges (11 atoms, 432 k-points): 17 s on 16 vCPUs (AMD EPYC)."]}}